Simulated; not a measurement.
{"formula": "Ni2VTeSe2", "space_group": "P2_1/m", "property": "relaxed structure and formation energy", "method": {"name": "r²SCAN+rVV10", "program": "dft", "known_error": "On layered crystals in our tests, it missed measured formation enthalpies by 0.08 eV per atom and volumes by 1.9% on average. Its competing phases and elements may have used any of our builds. Put on one zero, their energies agreed within 0.13 meV per atom in nine of ten, but about one magnetic run in fifty ended in another state."}, "notes": ["A learned potential took the relaxation's first steps, and DFT finished it. No distortion of lower symmetry was looked for, except any that an order of spins or orbitals brings, so the crystal may be unstable against one.", "The values with spin–orbit coupling rest on a further run, with no atom moved and the spins started along c. All the others leave it out.", "The hull is built from a list of measured and predicted phases of these elements, in the same method. Most of those were relaxed by a learned potential and then loosely by DFT, which in a few left the potential's cell as it was.", "In our tests the cohesive energies of 22 transition metals missed by 0.4 eV per atom on average, and a compound carries its elements' errors in proportion.", "The states at the Fermi level are averaged over about 0.1 eV.", "A label such as Ni1 counts that element's sites, in the structure's order.", "Our list of phases has no other structure of this formula, so none was compared.", "Without a U, r²SCAN+rVV10 can turn an insulating sulfide or selenide with moments into a metal, as r²SCAN did GaV₄S₈ in our tests, though most such metals had no gap in HSE06 either.", "r²SCAN+rVV10 can give a metal moments that are too large, or that the real one lacks, and can choose the wrong order."], "structure": {"cell": {"a": 7.121, "b": 3.47, "c": 9.901, "beta": 106.9}, "sites": [["Ni", "2e", 0.0545, 0.25, 0.4345], ["Ni", "2e", 0.5931, 0.25, 0.0884], ["V", "2e", 0.2179, 0.25, 0.6966], ["Te", "2e", 0.5968, 0.25, 0.8295], ["Se", "2e", 0.7227, 0.25, 0.4857], ["Se", "2e", 0.9319, 0.25, 0.1863]], "relaxed_in": "r²SCAN+rVV10", "before_relaxation": {"source": "a calculated one from the Open Quantum Materials Database", "space_group": "P2_1/m", "cell": {"a": 7.185, "b": 3.435, "c": 10.104, "beta": 107.69}, "sites": [["Ni", "2e", 0.0573, 0.25, 0.436], ["Ni", "2e", 0.6045, 0.25, 0.0889], ["V", "2e", 0.2134, 0.25, 0.6974], ["Te", "2e", 0.5918, 0.25, 0.8308], ["Se", "2e", 0.715, 0.25, 0.474], ["Se", "2e", 0.9458, 0.25, 0.1905]]}}, "values": {"formation_energy_eV_per_atom": -0.485, "energy_above_hull_meV_per_atom": 77, "cohesive_energy_eV_per_atom": 4.26, "band_gap_eV": 0.0, "states_at_fermi_level_per_eV_per_atom": 0.44, "unenhanced_sommerfeld_coefficient_mJ_per_K2_per_mol_of_atoms": 1.05, "density_g_per_cm3": 6.44, "volume_Å3_per_atom": 19.51, "magnetic_order": "antiferromagnetic", "kind_of_order_is_decided_in_this_method": true, "net_moment_μB_per_formula_unit": 0.0, "formation_energy_with_spin_orbit_eV_per_atom": -0.482, "band_gap_with_spin_orbit_eV": 0.0, "states_at_fermi_level_with_spin_orbit_per_eV_per_atom": 0.45, "dimensions_of_bonding": 2, "is_polar": false, "nearest_neighbours_Å": {"Ni–Se": 2.32, "Ni–Te": 2.48, "V–Se": 2.49}, "neighbours": {"Ni1": "4 Se (2 at 2.33, 1 at 2.36 and 1 at 2.56 Å), 2 Ni at 2.42 Å and 3 V (1 at 2.52 and 2 at 2.64 Å) [NiSe₄ tetrahedron, angles 96 to 121°]", "Ni2": "1 Se at 2.32 Å, 3 Te (2 at 2.48 and 1 at 2.57 Å), 2 Ni at 2.55 Å and 2 V at 2.77 Å [NiSeTe₃ tetrahedron, angles 89 to 119°]", "V": "4 Se (2 at 2.49 and 2 at 2.62 Å), 5 Ni (1 at 2.52, 2 at 2.64 and 2 at 2.77 Å) and 1 Te at 2.64 Å [1 more Se at 3.54 Å]", "Te": "3 Ni (2 at 2.48 and 1 at 2.57 Å) and 1 V at 2.64 Å", "Se1": "3 Ni (2 at 2.33 and 1 at 2.56 Å) and 2 V at 2.62 Å", "Se2": "2 Ni at 2.32 and 2.36 Å and 2 V at 2.49 Å"}, "shortest_distances_of_other_pairs_Å": {"V–V": 3.47}, "lowest_mixture_of_other_formulas": [{"formula": "V3Se4", "space_group": "C2/m", "share_of_atoms": 0.389, "formation_energy_eV_per_atom": -1.055, "structure_is_from": "the Materials Project"}, {"formula": "NiTe", "space_group": "R3m", "share_of_atoms": 0.333, "formation_energy_eV_per_atom": -0.208, "structure_is_by_analogy": true}, {"formula": "Ni3Se2", "space_group": "R32", "share_of_atoms": 0.278, "formation_energy_eV_per_atom": -0.295, "structure_is_from": "the Materials Project"}], "energy_above_that_mixture_meV_per_atom": 77}, "notes_on_the_results": {"notes": ["Through its 4 Se, Ni1 shares edges with 2 Ni and 3 V, and corners with 3 Ni (Ni–Se–Ni 96 to 117°) and 2 V. Through its 3 Te and 1 Se, Ni2 shares edges with 2 Ni and 2 V, and corners with 3 Ni (Ni–Te/Se–Ni 89 to 117°) and 1 V. Through its 1 Te and 4 Se, V shares edges with 5 Ni and 2 V, and corners with 3 Ni.", "The strongest bonds, judged by their lengths, form layers, and the shortest contact between those is Se–Se at 3.70 Å.", "The formation energy is relative to ferromagnetic fcc Ni, bcc V, trigonal Te and trigonal Se."]}, "run_times": {"relaxation_and_ground_state": ["The learned potential PET-OMat, first guess at the structure, which DFT may not use (12 atoms): 10 s on 4 vCPUs (AMD EPYC).", "r²SCAN+rVV10 single point (12 atoms, 48 k-points, spin-polarised): 1.8 min on 4 vCPUs (Intel Xeon).", "r²SCAN+rVV10 relaxation, 4 runs (spin-polarised): from 27 s (12 atoms, 160 k-points, 7 steps) to 2.2 min (24 atoms, 196 k-points, 5 steps) on 16 vCPUs, summing to 5.1 min.", "r²SCAN+rVV10 single point, 46 runs (light settings): from 4 s (12 atoms, 140 k-points) to 36 s (12 atoms, 140 k-points, spin-polarised) on 16 vCPUs, summing to 15 min.", "r²SCAN+rVV10 single point with band energies (24 atoms, 196 k-points, bands at 172 k-points, spin-polarised): 1.9 min on 16 vCPUs (AMD EPYC).", "r²SCAN+rVV10 single point with density of states (24 atoms, 42 k-points, 336-point k-mesh for the density of states, spin-polarised): 56 s on 16 vCPUs (Intel Xeon).", "r²SCAN+rVV10+SOC single point with density of states (24 atoms, 42 k-points, 336-point k-mesh for the density of states): 3.6 min on 16 vCPUs (Intel Xeon).", "Together these used 7.1 vCPU-hours."]}}